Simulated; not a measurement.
{"property": "core-level binding energies and their shifts (XPS)", "surface": "bare α-quartz SiO₂(0001), closed by siloxane bridges", "species": "AlCl3 (aluminium trichloride), adsorbed whole. Its Al is bonded to 1 O of the surface.", "structure_from": "r²SCAN+rVV10 in our DFT code relaxed it, after a search with a learned potential. It's the lowest structure found in which the adsorbate stays whole, and its reactions, which may lead lower, weren't searched for. In that functional it lies at -0.75 eV from the clean slab and the free adsorbate.", "series": ["Core levels after adsorption of the methylaluminium chlorides on bare α-quartz SiO₂(0001), closed by siloxane bridges, changing the number of Cl", "Core levels after adsorption of compounds of Al on bare α-quartz SiO₂(0001), closed by siloxane bridges, changing the ligands", "Core levels after adsorption of AlCl3 on bare oxides, changing the oxide", "Core levels after adsorption of AlCl3 on α-quartz SiO₂(0001), changing how the surface is ended"], "slab": "The slab was cut from the bulk crystal, with five planes of Si. Its lowest layers are held at the bulk's places, and their cut bonds are capped with OH. Its top was annealed with the learned potential PET-MAD-S 1.6, and r²SCAN+rVV10 then chose among several forms. Here its cell has 35 Si, 77 O, 14 H, Al and 3 Cl in all, on 1.44 nm², which makes 0.70 of the added species per nm². Its highest filled level lies at its back.", "definition": "A binding energy is the energy that takes one electron out of that atom's core shell, with the other electrons relaxed and the nuclei held, as in the main line of an X-ray photoelectron spectrum (XPS). It counts from the clean face's vacuum level, with the substrate's own lines held where they are on the clean face, as spectra are aligned in practice. A measured spectrum counts from the sample's Fermi level, and so lies several eV lower, so it's the distances between the lines here, the substrate's included, that compare with one. A shift is this line less the other, so that a positive one is a higher binding energy. Its initial-state part is the change in the depth of the shell's Kohn–Sham level without a hole, and its final-state part is the rest, which is negative where the hole is better screened. Satellites, multiplets and vibrations are left out.", "method": "Plane-wave PAW DFT in VASP 6.6.1, in r²SCAN, HSE06 and PBEsol, all on that one structure, with a cutoff of 450 eV, real-space projectors, Gaussian smearing of 0.05 eV, the Γ point, and the Coulomb kernel cut off across the vacuum. The PAW files are Si_GW, O, H, Al_GW and Cl_GW. Each energy is the difference of two self-consistent total energies, with and without the hole (ΔSCF). The hole is spherical and has no spin, and the rest of the core is frozen. The runs have no spin. The electron leaves the slab. Our own classical correction turns the thin slab, with a hole in every cell, into a thick solid with one hole. It treats the hole as a charge in a layered dielectric (after Komsa and Pasquarello, Phys. Rev. Lett. 110, 095505, 2013), whose permittivity is the slab's own answer to a field in r²SCAN. With a hole the bands' fillings are held, with few or no empty bands, so VASP's warnings of too few bands and of their order are expected. The energy is minimised until a step gains under 3 meV, or for at most 16 steps (twice, if those still gain over 30), in PBEsol from the ground state's orbitals, and then in each other functional from the last one's. That aims at the state which grows out of the ground state, though where the hole pulls an empty level down, electrons can drift into it. Charges are Bader's, from critic2, and count the hole's own. They're only a rough guide to a shift, since a hole makes its atom's basin swell, and the border between two atoms of one element moves easily. So a species' gain of Bader electrons overstates what the hole draws from the slab, most of all where its atom is bonded to the surface. A bond here is a distance within about 0.4 Å of the sum of two covalent radii.", "scale": "The calculation gives only differences, so each functional is made to match one measured line of each element, which no shift depends on: Al 2p3/2 at 72.7 eV from the Fermi level in aluminium (as given by Preobrajenski et al., 2021), with HSE06 made to match r²SCAN on AlCl3 gas instead; Cl 2p3/2 at 207.39 eV in HCl gas (as given by Beach, 1985); O 1s at 539.9 eV in H2O gas (as given by Ozaki et al., 2016); Si 2p3/2 at 107.1 eV in SiH4 gas (our estimate from the 107.3 eV that Ozaki et al., 2016 give for Si 2p, which we take for the doublet's centre). ", "known_errors": "Our lab check was on OH, water and small molecules on oxides, half of them on TiO₂. r²SCAN missed 14 measured shifts between two lines of one element in one sample by 0.30 eV on average, or 11% of their mean size (HSE06 by 0.31 eV and PBEsol by 0.29 eV), and by 1.1 at most, and had the right sign in 14 of the 14 of 0.2 eV or more. It missed 4 distances between lines of unlike elements by 0.34 eV on average, or 0.16% (HSE06 by 0.26 eV and PBEsol by 0.53 eV), and by 0.5 at most. That met our own marks. It had no case like this one, with such a species on this sort of substrate, so these values' errors may be larger. The scale of Al is set in a metallic crystal, and carries over to other materials less well. On such scales r²SCAN's binding energies of gases were off from measurements by -0.1 to +0.1 eV for Sn, -1.2 to -0.3 eV for Ti, -1.1 to -0.3 eV for Cr, +0.3 to +0.4 eV for Fe and +0.2 to +0.9 eV for Co (at most 0.3%), and no other element was tested. A distance between such a line and another element's has that error too, and shifts between like compounds should be surer. On the molecules by which we chose the PAW files, r²SCAN's shifts differed on average from those of all-electron PySCF, whose whole core relaxes, by 0.15 eV for Al (6%; 6 molecules; 0.09 eV in the final-state part alone), 0.09 eV for Cl (3%; 7 molecules; 0.03 eV in the final-state part alone), 0.03 eV for O (2%; 8 molecules; 0.05 eV in the final-state part alone) and 0.18 eV for Si (7%; 6 molecules; 0.11 eV in the final-state part alone). In tests on a few insulators and semiconductors, a line moved by 0.03 eV on average and 0.16 at most with the holes twice as far apart, at the same coverage (21 holes, in PBEsol); by 0.03 eV on average and 0.10 at most with a thicker slab (9 holes, in PBEsol); by 0.01 eV on average and 0.08 at most with a finer k-mesh (15 holes, in PBEsol); by 0.03 eV on average and 0.13 at most with a cutoff of 600 eV and exact projectors (9 holes, in r²SCAN). Between our thin slabs of one compound, the distance of the substrate's own lines from each other varies by up to about 0.4 eV (0.7 in SrTiO₃). No shift of a surface species from a free molecule was checked against measurements, and such a one also has the error of the face's vacuum level. The lines are for this coverage, and include the field of the species in the other cells. In three PBEsol tests outside metals, a quarter of the coverage moved a line by 0.14 to 0.37 eV, or 14 to 27% of the species' change to the vacuum level. A line also depends on its structure: bonds 0.02 Å shorter moved one molecule's Hf 4f by 0.22 eV.", "substrate": {"about": "Its own lines are of a hole on one atom near the clean slab's middle, which is only 4 Å under its outermost atoms, moved by their initial-state shifts to the mean of that element's atoms there.", "binding_energy_eV": {"Si 2p3/2": {"r²SCAN": 108.99, "HSE06": 109.04, "PBEsol": 108.74}, "O 1s": {"r²SCAN": 538.31, "HSE06": 538.3, "PBEsol": 538.28}}, "standard_deviation_of_those_atoms'_levels_in_r²SCAN_eV": {"Si": 0.04, "O": 0.07}, "electronic_permittivity_in_the_slab's_middle_in_r²SCAN": 2.4, "change_of_the_vacuum_level_from_the_clean_face's_in_r²SCAN_eV": 0.83}, "lines": [{"line": "Al 2p3/2", "atom": "Al1", "which_is": "Al in AlCl3, bonded to 3 Cl, and to O of the surface", "atoms_like_it_with_itself": 1, "bond_lengths_ang": {"Cl": [2.09, 2.1, 2.1], "surface O": [2.06]}, "height_over_the_clean_face's_outermost_heavy_atom_ang": 2.2, "binding_energy_eV": {"r²SCAN": 80.83, "HSE06": 80.8, "PBEsol": 80.55}, "shifts": [{"from": "free AlCl3's Al bonded to 3 Cl", "eV": {"r²SCAN": -1.81, "HSE06": -1.84, "PBEsol": -1.85}, "initial-state_part_in_r²SCAN_eV": -1.01, "final-state_part_in_r²SCAN_eV": -0.8}], "in_r²SCAN": {"bader_charge_without_and_with_the_hole_e": [2.4, 2.6], "species'_gain_of_bader_electrons_with_the_hole": 0.13, "correction_for_the_hole's_images_already_included_eV": 2.52}}, {"line": "Cl 2p3/2", "atom": "Cl2", "which_is": "Cl in AlCl3, bonded to Al", "atoms_like_it_with_itself": 3, "bond_lengths_ang": {"Al": [2.1]}, "height_over_the_clean_face's_outermost_heavy_atom_ang": 2.7, "binding_energy_eV": {"r²SCAN": 204.5, "HSE06": 204.5, "PBEsol": 204.51}, "shifts": [{"from": "free AlCl3's Cl bonded to Al", "eV": {"r²SCAN": -1.93, "HSE06": -1.93, "PBEsol": -1.93}, "initial-state_part_in_r²SCAN_eV": -1.16, "final-state_part_in_r²SCAN_eV": -0.77}], "in_r²SCAN": {"bader_charge_without_and_with_the_hole_e": [-0.79, 0.04], "species'_gain_of_bader_electrons_with_the_hole": 0.07, "range_of_the_like_atoms'_initial-state_shifts_from_this_one_eV": [-0.06, 0.04], "correction_for_the_hole's_images_already_included_eV": 2.55}}, {"line": "O 1s", "atom": "O3", "which_is": "surface O bonded to 2 Si, and to Al of the species", "atoms_like_it_with_itself": 1, "bond_lengths_ang": {"Si": [1.67, 1.68], "species Al": [2.06]}, "height_over_the_clean_face's_outermost_heavy_atom_ang": 0.2, "binding_energy_eV": {"r²SCAN": 539.56, "HSE06": 539.55, "PBEsol": 539.46}, "shifts": [{"from": "the substrate's own line", "eV": {"r²SCAN": 1.25, "HSE06": 1.25, "PBEsol": 1.18}, "initial-state_part_in_r²SCAN_eV": 1.42, "final-state_part_in_r²SCAN_eV": -0.17}], "in_r²SCAN": {"bader_charge_without_and_with_the_hole_e": [-1.66, -0.96], "correction_for_the_hole's_images_already_included_eV": 2.29}}], "agreement_of_the_functionals": {"shifts_whose_sign_they_agree_on": 3, "shifts_whose_sign_they_disagree_on": 0, "their_mean_span": "0.04 eV, or 2% of the shifts' mean size"}, "clean_face's_top_atoms'_binding_energies_in_r²SCAN_eV": ["O bonded to 2 Si, 0.1 Å deep: 538.64", "O bonded to 2 Si, 2.2 Å deep: 538.23"], "structure": {"about": "In Å, with z along the outward normal. The atoms with lines are numbered, and the rest of the species and the slab's nearest atoms follow.", "cell_ang": [[12.878, 0.0, 0.0], [-6.439, 11.153, 0.0], [0.0, 0.0, 21.0]], "atoms": ["Al1 0.00 0.00 0.00", "Cl2 -1.26 -1.60 0.51", "O3 0.10 -0.23 -2.05", "Cl 2.02 -0.22 0.51", "Cl -0.80 1.90 0.32", "Si 1.58 -0.45 -2.79", "Si -1.20 -0.94 -2.83", "O 2.07 -1.89 -2.30", "O -1.08 -2.50 -2.52", "O -2.51 -0.24 -2.27", "O 1.38 -0.49 -4.39", "O 2.58 0.73 -2.45", "O -1.11 -0.70 -4.43", "O -2.01 2.31 -2.54", "O 1.14 2.92 -2.31", "Si 0.18 -0.85 -5.41", "Si -3.06 1.16 -2.87", "Si 2.50 2.29 -2.86"]}, "run_times": ["the ground state of a slab in VASP, in PBEsol and then r²SCAN and then HSE06, with its answer to a field (130 atoms): 1,448 s on 16 vCPUs (AMD EPYC).", "a core hole of a slab in VASP, in PBEsol and then r²SCAN and then HSE06, 3 runs (130 atoms): 684 to 1,070 s each on 16 vCPUs (AMD EPYC)."]}